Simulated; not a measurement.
{"formula": "Ru2RhPt", "space_group": "P4mm", "property": "plasma frequency and Fermi velocity", "method": {"name": "r²SCAN", "program": "The DFT code and BoltzTraP2 26.3.1", "known_error": "In our tests on 28 metals, its plasma frequencies missed the measured ones by 13% in the median and were mostly too high, most of all in the magnets Fe and FeSn, at 1.7 and 2.6 times the measured."}, "notes": ["BoltzTraP2 interpolated the bands from 315 irreducible k-points. The sums over the Fermi surface are at 300 K, without spin–orbit coupling. The plasma frequency is Drude's, unscreened. All electrons are taken to have one mean free path λ, which isn't calculated. Correlations that make electrons heavier are left out."], "structure": {"cell": {"a": 2.696, "c": 7.702}, "sites": [["Ru", "1a", 0, 0, 0], ["Ru", "1b", 0.5, 0.5, 0.235], ["Rh", "1a", 0, 0, 0.479], ["Pt", "1b", 0.5, 0.5, 0.7422]], "relaxed_in": "r²SCAN", "starting_structure": "a calculated one from the Alexandria database"}, "values": {"plasma_frequency_eV": 8.07, "rms_fermi_velocity_1e5_m_per_s": 5.72, "resistivity_times_mean_free_path_1e-16_ohm_m2": 4.69, "lowest_plasma_frequency_eV": 6.79, "highest_plasma_frequency_eV": 8.65, "resistivity_times_mean_free_path_along_best_axis_1e-16_ohm_m2": 4.02, "resistivity_times_mean_free_path_along_worst_axis_1e-16_ohm_m2": 7.01}, "ground_state": {"method": "r²SCAN", "program": "dft", "energy_above_hull_meV_per_atom": 26, "magnetic_order": "none"}, "notes_on_the_results": {"notes": ["The plasma frequency is 8.65 eV in the ab plane and 6.79 along c, with a root mean square of 8.07. On their own k-mesh, these sums have 1.07 states per eV and atom at the Fermi level.", "The resistivity times λ is 4.02 × 10⁻¹⁶ Ω m² in the ab plane and 7.01 along c, with a harmonic mean of 4.69."]}, "run_times": {"this_property": ["r²SCAN single point with band energies, 3 runs (4 atoms, 768 k-points): from 11 s (bands at 140 k-points) to 17 s (bands at 320 k-points) on 4 vCPUs (AMD EPYC), summing to 43 s.", "BoltzTraP2, band interpolation and Boltzmann transport, 2 runs (4 atoms, 9 bands): 16 s (140 irreducible k-points) and 17 s (315 irreducible k-points) on 4 vCPUs (AMD EPYC).", "Together these used 5.1 vCPU-minutes."]}}